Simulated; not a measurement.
{"formula": "C7H8O2S", "space_group": "P-1", "property": "spin–orbit splittings at the band edges", "method": {"name": "r²SCAN with spin–orbit coupling", "program": "dft", "known_error": "In our tests on 11 semiconductors with no atom heavier than tellurium, r²SCAN's split-off energies were typically 5% under the measured ones (in Carrier and Wei, arXiv:cond-mat/0403409), while its gaps are usually too narrow, and its spin splittings have had only one test against measurement (Sakano et al., arXiv:1205.3005)."}, "notes": ["The bands, and so the gap, were made self-consistent with spin–orbit coupling, with no atom moved.", "The crystal has an inversion, which with time reversal keeps every level twofold, so no band's spins are split.", "Coordinates of k are in the reciprocal axes of the conventional cell.", "The remaining notes are on the crystal's structure and ground state.", "In a crystal of molecules, the gap in r²SCAN+rVV10 was typically 35 to 45% narrower than by G₀W₀ in our tests."], "values": {"r²SCAN_gap_without_the_coupling_eV": 2.81, "r²SCAN_gap_with_the_coupling_eV": 2.81, "valence_top_at": "zone-boundary point k = (0, 0.5, 0)", "conduction_bottom_at": "near k = (0.13, −0.17, 0.21)", "valence_spin_splitting_meV": 0, "valence_spin_splitting_coefficient_α_eV_Å": 0, "conduction_spin_splitting_meV": 0, "conduction_spin_splitting_coefficient_α_eV_Å": 0}, "structure": {"cell": {"a": 7.462, "b": 7.532, "c": 7.836, "alpha": 61.42, "beta": 63.9, "gamma": 89.05}, "sites": [["C", "2i", 0.0115, 0.2708, 0.0064], ["C", "2i", 0.0465, 0.7486, 0.1383], ["C", "2i", 0.0488, 0.7695, 0.427], ["C", "2i", 0.0682, 0.2403, 0.6717], ["C", "2i", 0.2353, 0.3063, 0.9406], ["C", "2i", 0.2481, 0.765, 0.3121], ["C", "2i", 0.3656, 0.2109, 0.412], ["H", "2i", -0.0078, 0.7753, 0.5766], ["H", "2i", 0.257, 0.3544, 0.0422], ["H", "2i", 0.2837, 0.1616, 0.9674], ["H", "2i", 0.2842, 0.0663, 0.4508], ["H", "2i", 0.3304, 0.4242, 0.764], ["H", "2i", 0.37, 0.3443, 0.2655], ["H", "2i", 0.3688, 0.7683, 0.3523], ["H", "2i", 0.522, 0.2049, 0.3809], ["O", "2i", 0.1199, 0.7401, 0.8213], ["O", "2i", 0.267, 0.2372, 0.5993], ["S", "2i", 0.2981, 0.7534, 0.0839]], "relaxed_in": "r²SCAN+rVV10", "starting_structure": "a measured one from the Crystallography Open Database"}, "ground_state": {"method": "r²SCAN+rVV10", "program": "dft", "energy_above_hull_meV_per_atom": 213, "magnetic_order": "none"}, "notes_on_the_results": {"notes": ["Without the coupling, neither edge is a threefold level that lies clear of the other bands, so no split-off energy is given.", "The remaining notes are on the crystal's structure and ground state.", "Its volume ends 9% smaller than in the measured structure from which it began. The calculation leaves out thermal and zero-point expansion."]}, "run_times": {"this_property": ["r²SCAN single point, 2 runs (36 atoms): 7 s (3×3×3 k-mesh) and 9 s (120 k-points) on 16 vCPUs (AMD EPYC).", "r²SCAN single point with band energies, 3 runs (36 atoms, 3×3×3 k-mesh): from 6 s (bands at 30 k-points) to 9 s (bands at 45 k-points) on 16 vCPUs (AMD EPYC), summing to 24 s.", "r²SCAN+SOC single point with band energies (36 atoms, 3×3×3 k-mesh, with a search for the band edges over many further k-points): 7 s on 16 vCPUs (AMD EPYC).", "Together these used 13 vCPU-minutes."]}}